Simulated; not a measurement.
{"series": "A metal's adatom takes a ligand from the terrace and desorbs (the metal and its face: Re on Re(0001); the atoms of that element that it already has: 0; its other ligands, which are O atoms: 3; the atoms of that element on the cell's terrace: 4)", "what_changes": "the element that it takes", "about": "These values are gathered from the members' own records, and the series may have further members that aren't given here. A pair of members is compared in the methods that have both. The methods disagree on it if two put it in opposite orders, each by more than any stated margin, and it's otherwise too close to tell if one is within that margin. Signs are counted likewise. A percentage is null where the mean size is within the margin. Agreement between methods doesn't show that they're right.", "quantities": [{"quantity": "the reaction energy of the ligand's uptake, to the lowest adsorbed product found, in eV", "methods_and_checks": ["Plane-wave PAW DFT on slabs in the DFT code, with no zero-point terms. A learned potential proposed the structures, r²SCAN+rVV10 converged them, and any other method is a single point on those. This sort of step hasn't been checked against measurements. In a related check of 14 measured bonds of H, O, Cl and I atoms to metals, r²SCAN+rVV10 overbound by a mean 12% (28% in the four with a halogen), where RPBE erred by 5%. RPBE has no dispersion term, so can put a state that dispersion binds, as it does a large adsorbed molecule, far too high. The methods' agreement is therefore also counted without it."], "members": [{"member": "F", "note": "Its own record lists a doubt.", "r²SCAN+rVV10": 0.44, "rev-vdW-DF2": 0.32, "RPBE": 0.2}, {"member": "Cl", "note": "Its own record lists a doubt. One of its adsorbed product's ligands still sits in a hollow of the terrace.", "r²SCAN+rVV10": 0.78, "rev-vdW-DF2": 0.92}]}, {"quantity": "the desorption energy of the lowest adsorbed product found, in eV", "methods_and_checks": ["Plane-wave PAW DFT on slabs in the DFT code, with no zero-point terms. A learned potential proposed the structures, r²SCAN+rVV10 converged them, and any other method is a single point on those. This sort of step hasn't been checked against measurements. In a related check of 14 measured bonds of H, O, Cl and I atoms to metals, r²SCAN+rVV10 overbound by a mean 12% (28% in the four with a halogen), where RPBE erred by 5%. RPBE has no dispersion term, so can put a state that dispersion binds, as it does a large adsorbed molecule, far too high. The methods' agreement is therefore also counted without it."], "members": [{"member": "F", "note": "Its own record lists a doubt.", "r²SCAN+rVV10": 3.18, "rev-vdW-DF2": 2.66, "RPBE": 1.36}, {"member": "Cl", "note": "Its own record lists a doubt. One of its adsorbed product's ligands still sits in a hollow of the terrace.", "r²SCAN+rVV10": 3.55, "rev-vdW-DF2": 2.87}]}, {"quantity": "the reaction energy, to the product in the gas, in eV", "methods_and_checks": ["Plane-wave PAW DFT on slabs in the DFT code, with no zero-point terms. A learned potential proposed the structures, r²SCAN+rVV10 converged them, and any other method is a single point on those. This sort of step hasn't been checked against measurements. In a related check of 14 measured bonds of H, O, Cl and I atoms to metals, r²SCAN+rVV10 overbound by a mean 12% (28% in the four with a halogen), where RPBE erred by 5%. RPBE has no dispersion term, so can put a state that dispersion binds, as it does a large adsorbed molecule, far too high. The methods' agreement is therefore also counted without it."], "members": [{"member": "F", "note": "Its own record lists a doubt.", "r²SCAN+rVV10": 3.62, "rev-vdW-DF2": 2.98, "RPBE": 1.55}, {"member": "Cl", "note": "Its own record lists a doubt. One of its adsorbed product's ligands still sits in a hollow of the terrace.", "r²SCAN+rVV10": 4.33, "rev-vdW-DF2": 3.79, "RPBE": 2.17}], "agreement": {"margin": 0.03, "all methods but RPBE": {"on_each_member's_sign": {"agree": 2, "disagree": 0}, "on_each_pair's_order": {"agree": 1, "disagree": 0}}, "all methods": {"on_each_member's_sign": {"agree": 2, "disagree": 0}, "on_each_pair's_order": {"agree": 1, "disagree": 0}}, "rev-vdW-DF2 against r²SCAN+rVV10": {"on_each_member's_sign": {"agree": 2, "disagree": 0}, "on_each_pair's_order": {"agree": 1, "disagree": 0}, "mean_difference": -0.59, "mean_absolute_difference_as_percent_of_the_mean_size": 14.8, "mean_absolute_difference_in_changes_between_members_as_percent_of_their_mean_size": 14.1}, "RPBE against r²SCAN+rVV10": {"on_each_member's_sign": {"agree": 2, "disagree": 0}, "on_each_pair's_order": {"agree": 1, "disagree": 0}, "mean_difference": -2.12, "mean_absolute_difference_as_percent_of_the_mean_size": 53.2, "mean_absolute_difference_in_changes_between_members_as_percent_of_their_mean_size": 12.7}}}]}